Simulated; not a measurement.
{"formula": "In4GaSn", "space_group": "P4/mmm", "property": "optical response and colour of a metal", "method": {"name": "r²SCAN", "program": "dft", "known_error": "In our tests on 21 metals, its reflectance near 633 nm missed the measured one by 4 percentage points in the median, but by 19 to 28 in copper, TiN and AuAl₂, and in an earlier test by 38 in VN."}, "notes": ["The spectrum is that of independent particles, without local fields or spin–orbit coupling. The free electrons' damping isn't calculated, but taken as 0.1 eV. The transitions between bands are smeared by 0.1 eV, and their lifetimes, which would smooth peaks and dips, are left out.", "A reflectance is a flat surface's at normal incidence, and the colour is that of its mirror reflection in daylight. They and ε are means over polarisations. The film is free-standing and has that mean ε, and the sunlight is AM1.5G. The sphere is far smaller than the wavelength, and a value for a range is a mean over photon energy. The dip is the lowest clear local minimum from 390 to 750 nm, and its place is only rough.", "The lowest plasmon is taken as the first energy at which ε₁ rises through zero with an ε₂ under 2, or under 5 if that zero is sharp. The strongest peak of energy loss can lie far higher. Over 8 eV ε₁ often grazes zero, so the plasmon can be many eV wide, and another zero could have counted. Its energy hasn't been tested against measurement.", "The remaining notes are on the crystal's structure and ground state.", "r²SCAN puts grey tin, the reference for Sn, about 0.1 eV per atom too far below white tin, the metal (against the real difference in Mehl et al., arXiv:2010.07168). So a metal's formation energy can be about 0.1 eV too high for each Sn atom, as our fit to measured intermetallics also finds, with a wide scatter. That changes its energy above the hull only where elemental Sn is a competing phase."], "values": {"unscreened_plasma_energy_of_free_electrons_eV": 9.8, "least_unscreened_plasma_energy_over_polarisations_eV": 9.59, "polarisation_of_plasmon_and_onset": "none, as they are those of the mean ε", "lowest_plasmon_eV": 11.81, "interband_onset_eV": null, "reflectance_percent": {"450 nm": 89, "550 nm": 87, "633 nm": 85, "650 nm": 87}, "permittivity_at_633_nm": {"ε1": -33, "ε2": 16}, "dip_in_reflectance": {"wavelength_nm": 610, "reflectance_percent": 84}, "interband_ε2": {"0.5 eV": 132, "0.75 eV": 87, "1 eV": 38, "1.25 eV": 24, "1.5 eV": 18, "2 eV": 16, "3 eV": 4.8, "5 eV": 1.4}, "plasmonic_quality_−ε1/ε2_at_633_nm": 2.1, "colour_CIELAB": {"L*": 95, "a*": -1, "b*": -2, "C*": 2}, "sunlight_absorbed_by_an_opaque_piece_percent": 10, "daylight_through_a_10_nm_film_percent": 13, "width_of_hyperbolic_range_eV": 0.0, "absorption_of_a_small_sphere_in_water_um2_per_um3": {"400 to 700 nm": 4.1, "700 to 1350 nm": 0.84}, "mean_interband_ε2_from_800_to_2500_nm": 53}, "structure": {"cell": {"a": 3.96, "c": 9.655}, "sites": [["In", "2g", 0, 0, 0.3265], ["In", "2h", 0.5, 0.5, 0.1569], ["Ga", "1a", 0, 0, 0], ["Sn", "1d", 0.5, 0.5, 0.5]], "relaxed_in": "r²SCAN", "starting_structure": "a calculated one from the Alexandria database"}, "ground_state": {"method": "r²SCAN", "program": "dft", "energy_above_hull_meV_per_atom": 105, "magnetic_order": "none"}, "notes_on_the_results": {"notes": ["The free electrons' plasma energy is 9.80 eV (9.6 across c and 10.2 along c). With the transitions between bands, the lowest plasmon lies at 11.81 eV, where the mean ε₁ rises through zero and ε₂, with the free electrons' part, is 0.11.", "The mean ε₂ of the transitions between bands is already over 1 at 0.3 eV, the lowest energy that is looked at, so no onset is given. A clear window, in which it stays under 1 just above the plasmon, is looked for only where the plasmon lies under 5 eV.", "At 633 nm, by axis, ε is −25 + 19i across c and −49 + 9.1i along c. Depending on the polarisation, it reflects 80% across c and 95% along c, a contrast of 15 points.", "The absorption of a small sphere of it in water has no strong, clear peak between 0.5 and 5 eV, but rises to 90 μm² per μm³ by 5 eV. The sphere's plasmon needs ε₁ near −3.5 and a small ε₂."]}, "run_times": {"this_property": ["r²SCAN single point with independent-particle optics (6 atoms, 384 k-points, 192-point k-mesh for the optics, 87 bands, k·p interpolation between the k-points): 88 s on 4 vCPUs (Intel Xeon)."]}}